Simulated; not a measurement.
{"formula": "K3NaPt2O6", "space_group": "C2/m", "property": "Bader charges", "method": {"name": "r²SCAN, with Bader's analysis of the density", "program": "our DFT code", "known_error": "In our tests on over 100 crystals, our DFT code's and VASP's mean charges of an element differed by 0.01 e in the median, and by about 0.3 e at most, in perchlorates, where our DFT code's match a calculation with all the electrons."}, "notes": ["A Bader charge is not an oxidation state: in a salt it's usually smaller, and in an alloy it also counts how the atoms share the space.", "Our own script averages the atoms' charges, and gives any maximum of the density on a bond between two like atoms of a non-metal or metalloid to those atoms.", "The values leave out spin–orbit coupling.", "The remaining notes are on the crystal's structure and ground state.", "In our tests on compounds of Rh, Ir, Pd, Pt or Au with oxygen or a halogen, the gap in r²SCAN was typically 30 to 50% narrower than HSE06's, which may itself be too wide."], "structure": {"cell": {"a": 5.593, "b": 9.688, "c": 6.127, "beta": 107.83}, "sites": [["K", "2a", 0, 0, 0], ["K", "4g", 0, 0.3412, 0], ["Na", "2d", 0, 0.5, 0.5], ["Pt", "4h", 0, 0.1668, 0.5], ["O", "4i", 0.2001, 0, 0.6765], ["O", "8j", 0.2404, 0.3198, 0.6792]], "relaxed_in": "r²SCAN", "starting_structure": "a calculated one from the Open Quantum Materials Database"}, "values": {"mean_charges_e": {"K": 0.82, "Na": 0.86, "Pt": 1.48, "O": -1.05}, "mean_basin_volumes_Å3": {"K": 16.5, "Na": 7.0, "Pt": 13.7, "O": 12.4}}, "ground_state": {"method": "r²SCAN", "program": "our DFT code", "energy_above_hull_meV_per_atom": 15, "magnetic_order": "none"}, "run_times": {"this_property": ["Our DFT code, r²SCAN single point with Bader charges (12 atoms, 240 k-points): 34 s on 4 vCPUs (Intel Xeon)."]}}